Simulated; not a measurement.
{"formula": "NaPaBr4", "space_group": "C2/m", "property": "band gap", "method": {"name": "HSE06, without phonons or spin–orbit coupling", "program": "dft", "known_error": "We have no test on such magnets, and in our tests on four magnetic dioxides of actinides HSE06 missed the measured gap by 0.3 eV on average."}, "notes": ["Spin–orbit coupling, which is left out, splits a partly filled f shell, and may change this gap markedly.", "Coordinates of k are in the reciprocal axes of the conventional cell.", "The remaining notes are on the crystal's structure and ground state.", "Few compounds of Pa have been made, so a missing competing phase is likelier than usual.", "A partly filled 5f shell has several states in r²SCAN, and a calculation can end in one that is up to 0.1 eV per atom above the lowest, with another gap and another ranking of the magnetic orders.", "r²SCAN puts the filled 5f levels of protactinium too high and the empty ones too low, so the real gap may be much wider than r²SCAN's, as it was by 1.5 to 2 eV in our tests of three dioxides.", "r²SCAN+rVV10 can choose the wrong magnetic order, or give one to a crystal that really has none."], "caution": "The crystal's structure or ground state is in some doubt; see the notes after the results.", "structure": {"cell": {"a": 14.608, "b": 3.92, "c": 7.5, "beta": 117.72}, "sites": [["Na", "2a", 0, 0, 0], ["Pa", "2d", 0, 0.5, 0.5], ["Br", "4i", 0.1354, 0, 0.7964], ["Br", "4i", 0.3763, 0, 0.7017]], "relaxed_in": "r²SCAN+rVV10", "starting_structure": "a calculated one from the Alexandria database"}, "values": {"band_gap_eV": 1.1, "gap_type": "direct", "valence_top_at": "zone-boundary point k = (0.5, 0.5, −0.5)", "conduction_bottom_at": "zone-boundary point k = (0.5, 0.5, −0.5)", "least_direct_gap_eV": 1.1, "band_gap_with_spin_orbit_eV": null}, "ground_state": {"method": "r²SCAN+rVV10", "program": "dft", "energy_above_hull_meV_per_atom": 68, "band_gap_eV": 0.74, "band_gap_with_spin_orbit_eV": 0.57, "magnetic_order": "ferromagnetic", "kind_of_order_is_decided_in_this_method": false}, "notes_on_the_results": {"notes": ["Both edges belong to the majority spin.", "The valence bands are as high at the zone-boundary point k = (0.5, 0.5, 0), to within 0.01 eV.", "HSE06 with spin–orbit coupling isn't set up here for magnets. The change that the coupling makes in r²SCAN+rVV10 would leave a gap of 0.94 eV, but what it does to this partly filled shell there needn't hold in HSE06.", "The remaining notes are on the crystal's structure and ground state.", "The ground state's moments on protactinium are the spins alone, without the orbital moments that spin–orbit coupling brings. The real moments on protactinium, and their order, may be quite different, or they may vanish.", "The magnetic order is undecided, since the lowest states are too close to rank with confidence."]}, "run_times": {"this_property": ["HSE06 single point with band energies, 2 runs (6 atoms, 48 k-points, bands at 5 k-points, spin-polarised): 2.5 to 2.8 min each on 16 vCPUs (Intel Xeon).", "PBEsol+U single point, 2 runs (6 atoms, 16 k-points, spin-polarised): 11 to 17 s each on 4 vCPUs (Intel Xeon).", "PBEsol+U search for the lowest filling of the orbitals (6 atoms, 16 k-points, spin-polarised, light settings): 26 s on 4 vCPUs (Intel Xeon).", "Together these used 89 vCPU-minutes."]}}